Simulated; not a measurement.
{"formula": "C14H11BrO2S", "space_group": "P2_1", "property": "refractive index and optical absorption", "method": {"name": "r²SCAN+rVV10 by independent particles, moved to HSE06's gap, without excitons, local fields, phonons or spin–orbit coupling", "program": "dft", "known_error": "In our tests on three crystals of molecules or rare-gas atoms the refractive index was 6 to 9% too high, partly because their relaxed cells are denser than the measured ones."}, "notes": ["Local fields, which are strong in a molecule or a molecular ion, would lower the index most along its bonds, and can halve the birefringence, though they hardly changed a carbonate's.", "The onsets rest on HSE06's gap, which is too narrow in such crystals, and leave out excitons, which lower a real edge and so take back much of that error, or reverse it. In our two tests, that gap lay 0.3 and 0.4 eV above the measured edge of absorption.", "The remaining notes are on the crystal's structure and ground state.", "In a crystal of molecules, the gap in r²SCAN+rVV10 was typically 35 to 45% narrower than by G₀W₀ in our tests."], "structure": {"cell": {"a": 3.897, "b": 10.627, "c": 14.573, "beta": 91}, "sites": [["C", "2a", 0.0139, 0, 0.4287], ["C", "2a", 0.0858, 0.9129, 0.3594], ["C", "2a", 0.1185, 0.9756, 0.5181], ["C", "2a", 0.1639, 0.0416, 0.0036], ["C", "2a", 0.196, 0.5398, 0.7535], ["C", "2a", 0.2204, 0.0274, 0.9088], ["C", "2a", 0.264, 0.9366, 0.0515], ["C", "2a", 0.2735, 0.8041, 0.3807], ["C", "2a", 0.304, 0.8666, 0.5412], ["C", "2a", 0.3379, 0.8975, 0.7115], ["C", "2a", 0.3626, 0.9128, 0.8848], ["C", "2a", 0.3816, 0.7826, 0.4699], ["C", "2a", 0.4211, 0.8377, 0.6332], ["C", "2a", 0.4651, 0.8504, 0.7999], ["H", "2a", 0.0337, 0.6224, 0.7426], ["H", "2a", 0.0553, 0.0432, 0.571], ["H", "2a", 0.0573, 0.1251, 0.0344], ["H", "2a", 0.1277, 0.5852, 0.5868], ["H", "2a", 0.1634, 0.9766, 0.7112], ["H", "2a", 0.2446, 0.9197, 0.1243], ["H", "2a", 0.2588, 0.5312, 0.8262], ["H", "2a", 0.336, 0.7392, 0.326], ["H", "2a", 0.4321, 0.5479, 0.715], ["H", "2a", 0.4074, 0.2572, 0.3598], ["H", "2a", 0.4677, 0.1992, 0.5141], ["O", "2a", 0.0148, 0.4267, 0.729], ["O", "2a", 0.3539, 0.2549, 0.1936], ["S", "2a", 0.4286, 0.8237, 0.9827], ["Br", "2a", 0.1247, 0.1634, 0.8289]], "relaxed_in": "r²SCAN+rVV10", "starting_structure": "a measured one from the Crystallography Open Database"}, "values": {"refractive_index_at_long_wavelengths": 1.97, "electronic_permittivity": 3.94, "refractive_index_at_589_nm": 2.14, "refractive_index_at_589_nm_by_polarisation": {"at 6° from a": 1.73, "along b": 1.99, "nearly perpendicular to the ab plane": 2.7}, "birefringence_at_long_wavelengths": 0.636, "birefringence_at_589_nm": 0.971, "abbe_number": 4.7, "onset_of_direct_absorption_at_1_per_μm_eV": 2.85, "onset_above_band_gap_eV": 0.0, "onset_of_direct_absorption_at_10_per_μm_eV": 2.86, "direct_absorption_at_589_nm_per_μm": 0, "efficiency_of_an_ideal_solar_cell_0.5_μm_thick_by_direct_absorption_percent": 6.4}, "ground_state": {"method": "r²SCAN+rVV10", "program": "dft", "energy_above_hull_meV_per_atom": 246, "magnetic_order": "none"}, "notes_on_the_results": {"notes": ["Every transition is moved up by 0.63 eV, which makes the least direct gap 2.85 eV, as in HSE06. That is also its band gap.", "The transition across r²SCAN+rVV10's least direct gap, at Γ, is allowed: its Kane energy 2|p|²/m is 1.15 eV, as a mean over polarisations. Several states lie at each end, and the Kane energy is summed over those at one end.", "Some polarisation reaches 1 per μm at 2.85 eV, and at 3.21 eV all of them do, a spread of 0.35 eV. The first polarisation lies nearly perpendicular to the ab plane and the last at 8° from a, 89° apart.", "Up to 10 eV, the mean ε₂, smoothed by 0.1 eV, has 7 peaks, of which the lowest in energy and the most prominent are 6.5 at 3.2 eV, 2.2 at 4.8 eV, 2.7 at 6.1 eV and 2.8 at 9.8 eV.", "The mean indices, the absorption, its onsets and the efficiency are from n and k averaged over the three principal polarisations, whose permittivities are the eigenvalues of the complex tensor. The electronic permittivity is the mean of those eigenvalues in the static limit, and so needn't be the mean index squared.", "Sunlight (AM1.5G) offers 2.7 mA/cm² above the band gap of 2.85 eV, of which a film 500 nm thick on a mirror, with no reflection at its front, absorbs 2.7. With only the radiative loss of a perfect absorber with that gap, a film's efficiency would be 6.4%."]}, "run_times": {"this_property": ["HSE06 single point with band energies (58 atoms, 24 k-points, bands at 5 k-points): 34 s on 32 vCPUs (AMD EPYC).", "r²SCAN+rVV10 single point with independent-particle optics (58 atoms, 36 k-points, 18-point k-mesh for the optics, 236 bands, k·p interpolation between the k-points): 66 s on 16 vCPUs (Intel Xeon).", "r²SCAN+rVV10 single point with independent-particle optics (58 atoms, 36 k-points, 1 k-point for the optics, 76 empty bands): 38 s on 16 vCPUs (Intel Xeon).", "Together these used 46 vCPU-minutes."]}}